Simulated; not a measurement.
{"material": "amorphous Y₀.₈Ta₀.₂O₁.₇ on GaN", "family": "amorphous insulators on GaN and silicon carbide", "design": {"channel": "GaN", "host": "Y", "guest": "Ta", "share": 0.2, "nitrogen": 0}, "what": "one periodic stack of amorphous Y₀.₈Ta₀.₂O₁.₇ and GaN(0001), with two interfaces", "formula": "Ga120Ta8Y32H18N120O77", "method": "Quenched from the melt with the learned potential PET-MAD, and partly relaxed in r²SCAN with the channel's inner planes held. The barriers use this stack's line-up, HSE06 edges for the channel, and dielectric-dependent PBE0 edges for the vibrating glass. The channel is two mirrored halves, whose backs are capped with hydrogen and face each other across a gap.", "check_against_measurements": {"summary": "Barriers for holes were compared with 18 photoemission values from three groups, mostly of simple oxides on GaN. A change of insulator within one group's values was 0.63 eV off, against 1.03 eV for predicting no change, but among the metal oxides alone it was hardly better than predicting no change. Barriers for electrons failed the same check (1.6 eV off, no better than no change), and oxynitrides, the interface's own dipole and the other properties are unchecked.", "properties": {"barrier for holes": {"bar": "missed, with an error in a change of 0.63 eV, where 0.5 was allowed and predicting no change gives 1.03", "least_change_taken_as_resolved": "0.65 eV"}}, "failed": {"barrier for electrons": "an error in a change of 1.63 eV, against a bar of 0.50 and 1.60 for predicting no change"}}, "known_limit": "Against 12 measured cases on GaN and SiC, ten of this method's conduction edges were within about 0.8 eV, as often high as low. MgO's was about 3 eV too low, and that of an oxide of Al and Ti 1.5 eV too high. So a change in the barrier for electrons between insulators was no better than predicting none.", "caveats": ["By our own rule, a cell is partly crystallised if its cations' strongest Bragg peak is over half a perfect crystal's. Glassy ones have 0.15 to 0.4 of it, and some lie between.", "The hybrid's gaps of these glasses can miss those of real films by about 2 eV either way. Silica's is 9.9 eV against a measured 8.9 (Afanas'ev and Stesmans, 2000), and MgO's barriers on GaN are 2.3 eV for holes and 0.1 for electrons, against a measured 1.2 and 2.8 (Supardan and colleagues, 2019)."], "quench_ps": 13.8, "partly_crystallised": false, "strongest_bragg_peak_of_the_cations": 0.214, "barriers_ev": {"electrons": 1.509, "holes": 1.175}, "r2scan_gap_at_one_k_point_ev": 2.401, "largest_force_left_ev_angstrom": 0.086, "structure_from_learned_potential": {"lattice_angstrom": [[9.567, 5.524, 0.0], [-9.567, 5.524, 0.0], [0.0, 0.0, 46.591]], "sites_fractional": [["Ga", 0.0069, 0.505, 0.6011], ["Ga", 0.1688, 0.8318, 0.5991], ["Ga", 0.011, 0.0047, 0.6034], ["Ga", 0.172, 0.3361, 0.6062], ["Ga", 0.3377, 0.6704, 0.6033], ["Ga", 0.3412, 0.1801, 0.6015], ["Ga", 0.5087, 0.5071, 0.6039], ["Ga", 0.6723, 0.8396, 0.601], ["Ga", 0.5017, 0.0112, 0.6033], ["Ga", 0.6762, 0.3425, 0.5992], ["Ga", 0.8387, 0.6725, 0.6011], ["Ga", 0.8435, 0.1692, 0.6024], ["N", 0.1734, 0.6672, 0.5872], ["N", 0.3348, 0.0067, 0.5885], ["N", 0.1726, 0.1753, 0.5885], ["N", 0.3388, 0.5031, 0.5905], ["N", 0.5029, 0.8405, 0.5899], ["N", 0.5084, 0.3432, 0.5877], ["N", 0.671, 0.6718, 0.5884], ["N", 0.8414, 0.0015, 0.5882], ["N", 0.6749, 0.172, 0.5888], ["N", 0.8442, 0.5094, 0.587], ["N", 0.0041, 0.8364, 0.5878], ["N", 0.0081, 0.3386, 0.5896], ["Ga", 0.1676, 0.6661, 0.5458], ["Ga", 0.334, 0.0015, 0.5464], ["Ga", 0.167, 0.1681, 0.547], ["Ga", 0.3335, 0.4995, 0.5477], ["Ga", 0.4998, 0.8341, 0.5471], ["Ga", 0.5005, 0.3349, 0.5461], ["Ga", 0.6666, 0.6666, 0.5465], ["Ga", 0.8349, 0.0001, 0.5465], ["Ga", 0.6679, 0.1667, 0.5466], ["Ga", 0.8353, 0.5018, 0.5457], ["Ga", 0.0001, 0.8342, 0.5462], ["Ga", 0.0018, 0.3338, 0.5471], ["N", 0.0, 0.5, 0.5327], ["N", 0.1667, 0.8333, 0.5327], ["N", 0.0, 0.0, 0.5327], ["N", 0.1667, 0.3333, 0.5327], ["N", 0.3333, 0.6667, 0.5327], ["N", 0.3333, 0.1667, 0.5327], ["N", 0.5, 0.5, 0.5327], ["N", 0.6667, 0.8333, 0.5327], ["N", 0.5, 0.0, 0.5327], ["N", 0.6667, 0.3333, 0.5327], ["N", 0.8333, 0.6667, 0.5327], ["N", 0.8333, 0.1667, 0.5327], ["Ga", 0.0, 0.5, 0.4907], ["Ga", 0.1667, 0.8333, 0.4907], ["Ga", 0.0, 0.0, 0.4907], ["Ga", 0.1667, 0.3333, 0.4907], ["Ga", 0.3333, 0.6667, 0.4907], ["Ga", 0.3333, 0.1667, 0.4907], ["Ga", 0.5, 0.5, 0.4907], ["Ga", 0.6667, 0.8333, 0.4907], ["Ga", 0.5, 0.0, 0.4907], ["Ga", 0.6667, 0.3333, 0.4907], ["Ga", 0.8333, 0.6667, 0.4907], ["Ga", 0.8333, 0.1667, 0.4907], ["N", 0.1667, 0.6667, 0.477], ["N", 0.3333, 1.0, 0.477], ["N", 0.1667, 0.1667, 0.477], ["N", 0.3333, 0.5, 0.477], ["N", 0.5, 0.8333, 0.477], ["N", 0.5, 0.3333, 0.477], ["N", 0.6667, 0.6667, 0.477], ["N", 0.8333, 1.0, 0.477], ["N", 0.6667, 0.1667, 0.477], ["N", 0.8333, 0.5, 0.477], ["N", 0.0, 0.8333, 0.477], ["N", 1.0, 0.3333, 0.477], ["Ga", 0.1667, 0.6667, 0.435], ["Ga", 0.3333, 1.0, 0.435], ["Ga", 0.1667, 0.1667, 0.435], ["Ga", 0.3333, 0.5, 0.435], ["Ga", 0.5, 0.8333, 0.435], ["Ga", 0.5, 0.3333, 0.435], ["Ga", 0.6667, 0.6667, 0.435], ["Ga", 0.8333, 1.0, 0.435], ["Ga", 0.6667, 0.1667, 0.435], ["Ga", 0.8333, 0.5, 0.435], ["Ga", 0.0, 0.8333, 0.435], ["Ga", 1.0, 0.3333, 0.435], ["N", 0.0, 0.5, 0.4212], ["N", 0.1667, 0.8333, 0.4212], ["N", 0.0, 0.0, 0.4212], ["N", 0.1667, 0.3333, 0.4212], ["N", 0.3333, 0.6667, 0.4212], ["N", 0.3333, 0.1667, 0.4212], ["N", 0.5, 0.5, 0.4212], ["N", 0.6667, 0.8333, 0.4212], ["N", 0.5, 0.0, 0.4212], ["N", 0.6667, 0.3333, 0.4212], ["N", 0.8333, 0.6667, 0.4212], ["N", 0.8333, 0.1667, 0.4212], ["Ga", 0.0, 0.5, 0.3792], ["Ga", 0.1667, 0.8333, 0.3792], ["Ga", 0.0, 0.0, 0.3792], ["Ga", 0.1667, 0.3333, 0.3792], ["Ga", 0.3333, 0.6667, 0.3792], ["Ga", 0.3333, 0.1667, 0.3792], ["Ga", 0.5, 0.5, 0.3792], ["Ga", 0.6667, 0.8333, 0.3792], ["Ga", 0.5, 0.0, 0.3792], ["Ga", 0.6667, 0.3333, 0.3792], ["Ga", 0.8333, 0.6667, 0.3792], ["Ga", 0.8333, 0.1667, 0.3792], ["N", 0.1667, 0.6667, 0.3655], ["N", 0.3333, 1.0, 0.3655], ["N", 0.1667, 0.1667, 0.3655], ["N", 0.3333, 0.5, 0.3655], ["N", 0.5, 0.8333, 0.3655], ["N", 0.5, 0.3333, 0.3655], ["N", 0.6667, 0.6667, 0.3655], ["N", 0.8333, 1.0, 0.3655], ["N", 0.6667, 0.1667, 0.3655], ["N", 0.8333, 0.5, 0.3655], ["N", 0.0, 0.8333, 0.3655], ["N", 1.0, 0.3333, 0.3655], ["H", 0.3333, 1.0, 0.3436], ["H", 0.1667, 0.1667, 0.3436], ["H", 0.3333, 0.5, 0.3436], ["H", 0.5, 0.8333, 0.3436], ["H", 0.6667, 0.6667, 0.3436], ["H", 0.6667, 0.1667, 0.3436], ["H", 0.8333, 0.5, 0.3436], ["H", 0.0, 0.8333, 0.3436], ["H", 1.0, 0.3333, 0.3436], ["Ga", 0.9954, 0.4978, 0.9998], ["Ga", 0.1606, 0.8279, 0.0008], ["Ga", 0.9965, 0.9937, 0.9994], ["Ga", 0.1664, 0.3346, 0.001], ["Ga", 0.3314, 0.668, 0.0002], ["Ga", 0.333, 0.1672, 0.0073], ["Ga", 0.4966, 0.5007, 0.9994], ["Ga", 0.6652, 0.8339, 0.9978], ["Ga", 0.499, 0.999, 0.0009], ["Ga", 0.6624, 0.3267, 0.9983], ["Ga", 0.8279, 0.6608, 0.9989], ["Ga", 0.8317, 0.1657, 0.0001], ["N", 0.1639, 0.6645, 0.0143], ["N", 0.3299, 0.9975, 0.0139], ["N", 0.1633, 0.1638, 0.0138], ["N", 0.3317, 0.5013, 0.0141], ["N", 0.4995, 0.8325, 0.0137], ["N", 0.4986, 0.3348, 0.0143], ["N", 0.6648, 0.6674, 0.013], ["N", 0.8319, 0.9978, 0.0134], ["N", 0.6644, 0.1635, 0.0141], ["N", 0.8273, 0.4949, 0.0134], ["N", 0.9954, 0.8283, 0.0136], ["N", 0.9978, 0.3322, 0.014], ["Ga", 0.1663, 0.6657, 0.0558], ["Ga", 0.333, 0.998, 0.0566], ["Ga", 0.1643, 0.1662, 0.0564], ["Ga", 0.3337, 0.5006, 0.0557], ["Ga", 0.5007, 0.8328, 0.0555], ["Ga", 0.5023, 0.3358, 0.0563], ["Ga", 0.667, 0.6676, 0.055], ["Ga", 0.8324, 0.9993, 0.0552], ["Ga", 0.667, 0.1668, 0.0556], ["Ga", 0.8327, 0.4996, 0.0551], ["Ga", 0.9988, 0.8323, 0.0555], ["Ga", 0.9993, 0.3334, 0.0557], ["N", 0.0, 0.5, 0.0695], ["N", 0.1667, 0.8333, 0.0695], ["N", 0.0, 0.0, 0.0695], ["N", 0.1667, 0.3333, 0.0695], ["N", 0.3333, 0.6667, 0.0695], ["N", 0.3333, 0.1667, 0.0695], ["N", 0.5, 0.5, 0.0695], ["N", 0.6667, 0.8333, 0.0695], ["N", 0.5, 0.0, 0.0695], ["N", 0.6667, 0.3333, 0.0695], ["N", 0.8333, 0.6667, 0.0695], ["N", 0.8333, 0.1667, 0.0695], ["Ga", 0.0, 0.5, 0.1115], ["Ga", 0.1667, 0.8333, 0.1115], ["Ga", 0.0, 0.0, 0.1115], ["Ga", 0.1667, 0.3333, 0.1115], ["Ga", 0.3333, 0.6667, 0.1115], ["Ga", 0.3333, 0.1667, 0.1115], ["Ga", 0.5, 0.5, 0.1115], ["Ga", 0.6667, 0.8333, 0.1115], ["Ga", 0.5, 0.0, 0.1115], ["Ga", 0.6667, 0.3333, 0.1115], ["Ga", 0.8333, 0.6667, 0.1115], ["Ga", 0.8333, 0.1667, 0.1115], ["N", 0.1667, 0.6667, 0.1252], ["N", 0.3333, 1.0, 0.1252], ["N", 0.1667, 0.1667, 0.1252], ["N", 0.3333, 0.5, 0.1252], ["N", 0.5, 0.8333, 0.1252], ["N", 0.5, 0.3333, 0.1252], ["N", 0.6667, 0.6667, 0.1252], ["N", 0.8333, 1.0, 0.1252], ["N", 0.6667, 0.1667, 0.1252], ["N", 0.8333, 0.5, 0.1252], ["N", 0.0, 0.8333, 0.1252], ["N", 1.0, 0.3333, 0.1252], ["Ga", 0.1667, 0.6667, 0.1672], ["Ga", 0.3333, 1.0, 0.1672], ["Ga", 0.1667, 0.1667, 0.1672], ["Ga", 0.3333, 0.5, 0.1672], ["Ga", 0.5, 0.8333, 0.1672], ["Ga", 0.5, 0.3333, 0.1672], ["Ga", 0.6667, 0.6667, 0.1672], ["Ga", 0.8333, 1.0, 0.1672], ["Ga", 0.6667, 0.1667, 0.1672], ["Ga", 0.8333, 0.5, 0.1672], ["Ga", 0.0, 0.8333, 0.1672], ["Ga", 1.0, 0.3333, 0.1672], ["N", 0.0, 0.5, 0.181], ["N", 0.1667, 0.8333, 0.181], ["N", 0.0, 0.0, 0.181], ["N", 0.1667, 0.3333, 0.181], ["N", 0.3333, 0.6667, 0.181], ["N", 0.3333, 0.1667, 0.181], ["N", 0.5, 0.5, 0.181], ["N", 0.6667, 0.8333, 0.181], ["N", 0.5, 0.0, 0.181], ["N", 0.6667, 0.3333, 0.181], ["N", 0.8333, 0.6667, 0.181], ["N", 0.8333, 0.1667, 0.181], ["Ga", 0.0, 0.5, 0.223], ["Ga", 0.1667, 0.8333, 0.223], ["Ga", 0.0, 0.0, 0.223], ["Ga", 0.1667, 0.3333, 0.223], ["Ga", 0.3333, 0.6667, 0.223], ["Ga", 0.3333, 0.1667, 0.223], ["Ga", 0.5, 0.5, 0.223], ["Ga", 0.6667, 0.8333, 0.223], ["Ga", 0.5, 0.0, 0.223], ["Ga", 0.6667, 0.3333, 0.223], ["Ga", 0.8333, 0.6667, 0.223], ["Ga", 0.8333, 0.1667, 0.223], ["N", 0.1667, 0.6667, 0.2367], ["N", 0.3333, 1.0, 0.2367], ["N", 0.1667, 0.1667, 0.2367], ["N", 0.3333, 0.5, 0.2367], ["N", 0.5, 0.8333, 0.2367], ["N", 0.5, 0.3333, 0.2367], ["N", 0.6667, 0.6667, 0.2367], ["N", 0.8333, 1.0, 0.2367], ["N", 0.6667, 0.1667, 0.2367], ["N", 0.8333, 0.5, 0.2367], ["N", 0.0, 0.8333, 0.2367], ["N", 1.0, 0.3333, 0.2367], ["H", 0.3333, 1.0, 0.2586], ["H", 0.1667, 0.1667, 0.2586], ["H", 0.3333, 0.5, 0.2586], ["H", 0.5, 0.8333, 0.2586], ["H", 0.6667, 0.6667, 0.2586], ["H", 0.6667, 0.1667, 0.2586], ["H", 0.8333, 0.5, 0.2586], ["H", 0.0, 0.8333, 0.2586], ["H", 1.0, 0.3333, 0.2586], ["Y", 0.019, 0.1438, 0.6716], ["O", 0.8335, 0.002, 0.9097], ["O", 0.0159, 0.3243, 0.9053], ["O", 0.8292, 0.6733, 0.6418], ["Y", 0.8417, 0.1815, 0.8014], ["Y", 0.247, 0.8684, 0.7832], ["O", 0.8021, 0.4756, 0.9078], ["O", 0.4761, 0.9793, 0.9612], ["Y", 0.9993, 0.8501, 0.7183], ["O", 0.7056, 0.3965, 0.637], ["O", 0.1654, 0.3329, 0.9617], ["O", 0.4422, 0.119, 0.6991], ["O", 0.176, 0.3326, 0.6465], ["O", 0.2078, 0.5652, 0.6957], ["Ta", 0.488, 0.3315, 0.8593], ["O", 0.9551, 0.5544, 0.8568], ["O", 0.2518, 0.9626, 0.7413], ["O", 0.2854, 0.8463, 0.6887], ["O", 0.1351, 0.3952, 0.7758], ["Y", 0.9996, 0.1618, 0.938], ["O", 0.8342, 0.86, 0.8408], ["O", 0.1843, 0.6934, 0.913], ["O", 0.6622, 0.3972, 0.746], ["O", 0.095, 0.1163, 0.8664], ["O", 0.5879, 0.0701, 0.7443], ["O", 0.5049, 0.7664, 0.8423], ["O", 0.1427, 0.0437, 0.6948], ["Ta", 0.1828, 0.6793, 0.6679], ["O", 0.67, 0.8362, 0.6419], ["Ta", 0.0763, 0.215, 0.7583], ["Y", 0.8315, 0.8235, 0.9307], ["O", 0.4645, 0.8397, 0.912], ["O", 0.5505, 0.9035, 0.7023], ["O", 0.823, 0.6528, 0.9592], ["Y", 0.1788, 0.9641, 0.8783], ["O", 0.25, 0.2162, 0.7706], ["O", 0.117, 0.9328, 0.8053], ["Y", 0.1602, 0.4941, 0.9364], ["O", 0.005, 0.1216, 0.7999], ["O", 0.6813, 0.118, 0.8877], ["O", 0.8596, 0.1461, 0.6407], ["O", 0.9582, 0.2807, 0.8455], ["O", 0.7275, 0.939, 0.7821], ["Y", 0.3436, 0.4916, 0.6736], ["Y", 0.1644, 0.5607, 0.745], ["Ta", 0.8534, 0.5209, 0.6643], ["O", 0.592, 0.5223, 0.8459], ["O", 0.953, 0.4856, 0.7373], ["Ta", 0.6938, 0.7093, 0.6667], ["O", 0.2991, 0.8758, 0.8591], ["O", 0.1749, 0.8067, 0.6381], ["O", 0.6896, 0.0309, 0.8318], ["O", 0.0021, 0.5082, 0.9607], ["O", 0.8221, 0.7111, 0.749], ["O", 0.329, 0.3452, 0.8403], ["Y", 0.753, 0.9709, 0.7322], ["O", 0.9962, 0.9883, 0.96], ["Y", 0.2555, 0.0049, 0.6604], ["Y", 0.8941, 0.8651, 0.7942], ["Y", 0.0418, 0.5061, 0.8213], ["O", 0.056, 0.0124, 0.6412], ["Y", 0.3212, 0.7078, 0.8745], ["O", 0.4936, 0.689, 0.7871], ["O", 0.9749, 0.0029, 0.7466], ["O", 0.8844, 0.1877, 0.7542], ["O", 0.2363, 0.5362, 0.8421], ["O", 0.8492, 0.6607, 0.8097], ["O", 0.8476, 0.3737, 0.7981], ["O", 0.1648, 0.8208, 0.961], ["O", 0.3635, 0.1357, 0.8472], ["Y", 0.8575, 0.0377, 0.8634], ["Y", 0.4323, 0.5572, 0.8241], ["O", 0.0073, 0.6678, 0.6869], ["Y", 0.3025, 0.1774, 0.7261], ["Ta", 0.4282, 0.9481, 0.7224], ["Y", 0.6176, 0.5459, 0.7283], ["O", 0.0081, 0.526, 0.6424], ["O", 0.7166, 0.553, 0.6874], ["Y", 0.7758, 0.2836, 0.7286], ["O", 0.6595, 0.6507, 0.9091], ["O", 0.1442, 0.2711, 0.7205], ["Y", 0.5173, 0.0541, 0.8535], ["O", 0.5275, 0.5344, 0.6442], ["O", 0.3152, 0.9945, 0.9143], ["Y", 0.8365, 0.3447, 0.8791], ["O", 0.8262, 0.121, 0.6986], ["O", 0.4577, 0.3289, 0.8974], ["O", 0.976, 0.8038, 0.897], ["O", 0.453, 0.946, 0.8039], ["Y", 0.1634, 0.3466, 0.8704], ["O", 0.3426, 0.7883, 0.7469], ["O", 0.1019, 0.6491, 0.7837], ["Y", 0.8523, 0.5417, 0.7728], ["Y", 0.6187, 0.441, 0.9325], ["Y", 0.1984, 0.1458, 0.8166], ["Y", 0.4933, 0.6573, 0.9313], ["Y", 0.6647, 0.0238, 0.6638], ["O", 0.5013, 0.0409, 0.6422], ["Y", 0.6598, 0.0321, 0.9308], ["O", 0.4937, 0.5035, 0.9604], ["O", 0.4305, 0.3767, 0.702], ["O", 0.6614, 0.8394, 0.9575], ["Y", 0.822, 0.6608, 0.8563], ["O", 0.3302, 0.679, 0.9602], ["O", 0.5534, 0.6595, 0.6946], ["Ta", 0.3204, 0.859, 0.9366], ["O", 0.3115, 0.5272, 0.9006], ["O", 0.7705, 0.3517, 0.685], ["O", 0.6246, 0.2952, 0.9609], ["O", 0.3133, 0.6532, 0.6436], ["Ta", 0.5649, 0.8649, 0.806], ["O", 0.6352, 0.2929, 0.8538], ["O", 0.3704, 0.2093, 0.6407], ["Y", 0.5394, 0.3099, 0.6707], ["O", 0.8282, 0.8518, 0.692], ["O", 0.8315, 0.1585, 0.9607], ["Y", 0.9751, 0.6425, 0.9298]]}, "structure_after_r2scan": {"lattice_angstrom": [[9.567, 5.524, 0.0], [-9.567, 5.524, 0.0], [0.0, 0.0, 46.591]], "sites_fractional": [["Ga", 0.0037, 0.503, 0.6014], ["Ga", 0.1666, 0.8303, 0.5991], ["Ga", 0.0077, 0.0029, 0.6033], ["Ga", 0.169, 0.3338, 0.6061], ["Ga", 0.3345, 0.6684, 0.6033], ["Ga", 0.3383, 0.1776, 0.6015], ["Ga", 0.5056, 0.5054, 0.6038], ["Ga", 0.6695, 0.8377, 0.6009], ["Ga", 0.4989, 0.0098, 0.6033], ["Ga", 0.6731, 0.3408, 0.5993], ["Ga", 0.8359, 0.671, 0.6014], ["Ga", 0.8398, 0.1672, 0.6025], ["N", 0.1703, 0.6652, 0.5873], ["N", 0.3324, 0.005, 0.5883], ["N", 0.1701, 0.1734, 0.5885], ["N", 0.336, 0.5015, 0.5904], ["N", 0.5002, 0.8388, 0.5899], ["N", 0.5056, 0.3416, 0.5878], ["N", 0.6686, 0.6702, 0.5884], ["N", 0.8386, 0.0001, 0.5881], ["N", 0.6723, 0.171, 0.5887], ["N", 0.8416, 0.5081, 0.5872], ["N", 0.0015, 0.8346, 0.5878], ["N", 0.0052, 0.3368, 0.5897], ["Ga", 0.1673, 0.6658, 0.5459], ["Ga", 0.3338, 0.0014, 0.5465], ["Ga", 0.1668, 0.168, 0.547], ["Ga", 0.3331, 0.4993, 0.5478], ["Ga", 0.4994, 0.834, 0.5472], ["Ga", 0.5002, 0.3348, 0.5462], ["Ga", 0.6665, 0.6665, 0.5465], ["Ga", 0.8346, 0.0, 0.5466], ["Ga", 0.6676, 0.1667, 0.5467], ["Ga", 0.8351, 0.5017, 0.5459], ["Ga", 0.9996, 0.8339, 0.5463], ["Ga", 0.0014, 0.3336, 0.5472], ["N", 0.0, 0.5, 0.5327], ["N", 0.1667, 0.8333, 0.5327], ["N", 0.0, 0.0, 0.5327], ["N", 0.1667, 0.3333, 0.5327], ["N", 0.3333, 0.6667, 0.5327], ["N", 0.3333, 0.1667, 0.5327], ["N", 0.5, 0.5, 0.5327], ["N", 0.6667, 0.8333, 0.5327], ["N", 0.5, 0.0, 0.5327], ["N", 0.6667, 0.3333, 0.5327], ["N", 0.8333, 0.6667, 0.5327], ["N", 0.8333, 0.1667, 0.5327], ["Ga", 0.0, 0.5, 0.4907], ["Ga", 0.1667, 0.8333, 0.4907], ["Ga", 0.0, 0.0, 0.4907], ["Ga", 0.1667, 0.3333, 0.4907], ["Ga", 0.3333, 0.6667, 0.4907], ["Ga", 0.3333, 0.1667, 0.4907], ["Ga", 0.5, 0.5, 0.4907], ["Ga", 0.6667, 0.8333, 0.4907], ["Ga", 0.5, 0.0, 0.4907], ["Ga", 0.6667, 0.3333, 0.4907], ["Ga", 0.8333, 0.6667, 0.4907], ["Ga", 0.8333, 0.1667, 0.4907], ["N", 0.1667, 0.6667, 0.477], ["N", 0.3333, 1.0, 0.477], ["N", 0.1667, 0.1667, 0.477], ["N", 0.3333, 0.5, 0.477], ["N", 0.5, 0.8333, 0.477], ["N", 0.5, 0.3333, 0.477], ["N", 0.6667, 0.6667, 0.477], ["N", 0.8333, 1.0, 0.477], ["N", 0.6667, 0.1667, 0.477], ["N", 0.8333, 0.5, 0.477], ["N", 0.0, 0.8333, 0.477], ["N", 1.0, 0.3333, 0.477], ["Ga", 0.1667, 0.6667, 0.435], ["Ga", 0.3333, 1.0, 0.435], ["Ga", 0.1667, 0.1667, 0.435], ["Ga", 0.3333, 0.5, 0.435], ["Ga", 0.5, 0.8333, 0.435], ["Ga", 0.5, 0.3333, 0.435], ["Ga", 0.6667, 0.6667, 0.435], ["Ga", 0.8333, 1.0, 0.435], ["Ga", 0.6667, 0.1667, 0.435], ["Ga", 0.8333, 0.5, 0.435], ["Ga", 0.0, 0.8333, 0.435], ["Ga", 1.0, 0.3333, 0.435], ["N", 0.0, 0.5, 0.4212], ["N", 0.1667, 0.8333, 0.4212], ["N", 0.0, 0.0, 0.4212], ["N", 0.1667, 0.3333, 0.4212], ["N", 0.3333, 0.6667, 0.4212], ["N", 0.3333, 0.1667, 0.4212], ["N", 0.5, 0.5, 0.4212], ["N", 0.6667, 0.8333, 0.4212], ["N", 0.5, 0.0, 0.4212], ["N", 0.6667, 0.3333, 0.4212], ["N", 0.8333, 0.6667, 0.4212], ["N", 0.8333, 0.1667, 0.4212], ["Ga", 0.0, 0.5, 0.3792], ["Ga", 0.1667, 0.8333, 0.3792], ["Ga", 0.0, 0.0, 0.3792], ["Ga", 0.1667, 0.3333, 0.3792], ["Ga", 0.3333, 0.6667, 0.3792], ["Ga", 0.3333, 0.1667, 0.3792], ["Ga", 0.5, 0.5, 0.3792], ["Ga", 0.6667, 0.8333, 0.3792], ["Ga", 0.5, 0.0, 0.3792], ["Ga", 0.6667, 0.3333, 0.3792], ["Ga", 0.8333, 0.6667, 0.3792], ["Ga", 0.8333, 0.1667, 0.3792], ["N", 0.1667, 0.6667, 0.3655], ["N", 0.3333, 1.0, 0.3655], ["N", 0.1667, 0.1667, 0.3655], ["N", 0.3333, 0.5, 0.3655], ["N", 0.5, 0.8333, 0.3655], ["N", 0.5, 0.3333, 0.3655], ["N", 0.6667, 0.6667, 0.3655], ["N", 0.8333, 1.0, 0.3655], ["N", 0.6667, 0.1667, 0.3655], ["N", 0.8333, 0.5, 0.3655], ["N", 0.0, 0.8333, 0.3655], ["N", 1.0, 0.3333, 0.3655], ["H", 0.3333, 1.0, 0.3436], ["H", 0.1667, 0.1667, 0.3436], ["H", 0.3333, 0.5, 0.3436], ["H", 0.5, 0.8333, 0.3436], ["H", 0.6667, 0.6667, 0.3436], ["H", 0.6667, 0.1667, 0.3436], ["H", 0.8333, 0.5, 0.3436], ["H", 0.0, 0.8333, 0.3436], ["H", 1.0, 0.3333, 0.3436], ["Ga", 0.9948, 0.4959, 0.9999], ["Ga", 0.1599, 0.826, 0.0007], ["Ga", 0.9953, 0.9914, 0.9993], ["Ga", 0.1652, 0.3319, 0.0009], ["Ga", 0.3304, 0.6659, 0.9999], ["Ga", 0.3329, 0.166, 0.0068], ["Ga", 0.496, 0.4987, 0.9991], ["Ga", 0.664, 0.8316, 0.9976], ["Ga", 0.4979, 0.9973, 0.0004], ["Ga", 0.6621, 0.3256, 0.9984], ["Ga", 0.8271, 0.6588, 0.9989], ["Ga", 0.8309, 0.1634, 0.9998], ["N", 0.1635, 0.6629, 0.0143], ["N", 0.3294, 0.9961, 0.0136], ["N", 0.1626, 0.1616, 0.0137], ["N", 0.3309, 0.4993, 0.0139], ["N", 0.4987, 0.8311, 0.0135], ["N", 0.4983, 0.3336, 0.0143], ["N", 0.6641, 0.6656, 0.0129], ["N", 0.831, 0.9956, 0.0133], ["N", 0.6638, 0.1614, 0.0138], ["N", 0.8272, 0.4937, 0.0135], ["N", 0.9949, 0.8264, 0.0136], ["N", 0.9969, 0.33, 0.014], ["Ga", 0.1663, 0.6655, 0.0557], ["Ga", 0.3331, 0.998, 0.0564], ["Ga", 0.1644, 0.166, 0.0563], ["Ga", 0.3336, 0.5005, 0.0555], ["Ga", 0.5006, 0.8326, 0.0553], ["Ga", 0.502, 0.3357, 0.0562], ["Ga", 0.6668, 0.6674, 0.0548], ["Ga", 0.8322, 0.999, 0.0551], ["Ga", 0.6669, 0.1665, 0.0555], ["Ga", 0.8327, 0.4995, 0.0552], ["Ga", 0.9987, 0.832, 0.0554], ["Ga", 0.9991, 0.3331, 0.0556], ["N", 0.0, 0.5, 0.0695], ["N", 0.1667, 0.8333, 0.0695], ["N", 0.0, 0.0, 0.0695], ["N", 0.1667, 0.3333, 0.0695], ["N", 0.3333, 0.6667, 0.0695], ["N", 0.3333, 0.1667, 0.0695], ["N", 0.5, 0.5, 0.0695], ["N", 0.6667, 0.8333, 0.0695], ["N", 0.5, 0.0, 0.0695], ["N", 0.6667, 0.3333, 0.0695], ["N", 0.8333, 0.6667, 0.0695], ["N", 0.8333, 0.1667, 0.0695], ["Ga", 0.0, 0.5, 0.1115], ["Ga", 0.1667, 0.8333, 0.1115], ["Ga", 0.0, 0.0, 0.1115], ["Ga", 0.1667, 0.3333, 0.1115], ["Ga", 0.3333, 0.6667, 0.1115], ["Ga", 0.3333, 0.1667, 0.1115], ["Ga", 0.5, 0.5, 0.1115], ["Ga", 0.6667, 0.8333, 0.1115], ["Ga", 0.5, 0.0, 0.1115], ["Ga", 0.6667, 0.3333, 0.1115], ["Ga", 0.8333, 0.6667, 0.1115], ["Ga", 0.8333, 0.1667, 0.1115], ["N", 0.1667, 0.6667, 0.1252], ["N", 0.3333, 1.0, 0.1252], ["N", 0.1667, 0.1667, 0.1252], ["N", 0.3333, 0.5, 0.1252], ["N", 0.5, 0.8333, 0.1252], ["N", 0.5, 0.3333, 0.1252], ["N", 0.6667, 0.6667, 0.1252], ["N", 0.8333, 1.0, 0.1252], ["N", 0.6667, 0.1667, 0.1252], ["N", 0.8333, 0.5, 0.1252], ["N", 0.0, 0.8333, 0.1252], ["N", 1.0, 0.3333, 0.1252], ["Ga", 0.1667, 0.6667, 0.1672], ["Ga", 0.3333, 1.0, 0.1672], ["Ga", 0.1667, 0.1667, 0.1672], ["Ga", 0.3333, 0.5, 0.1672], ["Ga", 0.5, 0.8333, 0.1672], ["Ga", 0.5, 0.3333, 0.1672], ["Ga", 0.6667, 0.6667, 0.1672], ["Ga", 0.8333, 1.0, 0.1672], ["Ga", 0.6667, 0.1667, 0.1672], ["Ga", 0.8333, 0.5, 0.1672], ["Ga", 0.0, 0.8333, 0.1672], ["Ga", 1.0, 0.3333, 0.1672], ["N", 0.0, 0.5, 0.181], ["N", 0.1667, 0.8333, 0.181], ["N", 0.0, 0.0, 0.181], ["N", 0.1667, 0.3333, 0.181], ["N", 0.3333, 0.6667, 0.181], ["N", 0.3333, 0.1667, 0.181], ["N", 0.5, 0.5, 0.181], ["N", 0.6667, 0.8333, 0.181], ["N", 0.5, 0.0, 0.181], ["N", 0.6667, 0.3333, 0.181], ["N", 0.8333, 0.6667, 0.181], ["N", 0.8333, 0.1667, 0.181], ["Ga", 0.0, 0.5, 0.223], ["Ga", 0.1667, 0.8333, 0.223], ["Ga", 0.0, 0.0, 0.223], ["Ga", 0.1667, 0.3333, 0.223], ["Ga", 0.3333, 0.6667, 0.223], ["Ga", 0.3333, 0.1667, 0.223], ["Ga", 0.5, 0.5, 0.223], ["Ga", 0.6667, 0.8333, 0.223], ["Ga", 0.5, 0.0, 0.223], ["Ga", 0.6667, 0.3333, 0.223], ["Ga", 0.8333, 0.6667, 0.223], ["Ga", 0.8333, 0.1667, 0.223], ["N", 0.1667, 0.6667, 0.2367], ["N", 0.3333, 1.0, 0.2367], ["N", 0.1667, 0.1667, 0.2367], ["N", 0.3333, 0.5, 0.2367], ["N", 0.5, 0.8333, 0.2367], ["N", 0.5, 0.3333, 0.2367], ["N", 0.6667, 0.6667, 0.2367], ["N", 0.8333, 1.0, 0.2367], ["N", 0.6667, 0.1667, 0.2367], ["N", 0.8333, 0.5, 0.2367], ["N", 0.0, 0.8333, 0.2367], ["N", 1.0, 0.3333, 0.2367], ["H", 0.3333, 1.0, 0.2586], ["H", 0.1667, 0.1667, 0.2586], ["H", 0.3333, 0.5, 0.2586], ["H", 0.5, 0.8333, 0.2586], ["H", 0.6667, 0.6667, 0.2586], ["H", 0.6667, 0.1667, 0.2586], ["H", 0.8333, 0.5, 0.2586], ["H", 0.0, 0.8333, 0.2586], ["H", 1.0, 0.3333, 0.2586], ["Y", 0.0096, 0.141, 0.6716], ["O", 0.83, 0.9941, 0.9097], ["O", 0.0107, 0.3185, 0.9052], ["O", 0.8228, 0.67, 0.642], ["Y", 0.8275, 0.1704, 0.801], ["Y", 0.2334, 0.8593, 0.7831], ["O", 0.7962, 0.4688, 0.9068], ["O", 0.473, 0.9734, 0.9608], ["Y", 0.9913, 0.8468, 0.7187], ["O", 0.6977, 0.3933, 0.6371], ["O", 0.1602, 0.325, 0.9617], ["O", 0.429, 0.1125, 0.6993], ["O", 0.1696, 0.3285, 0.6463], ["O", 0.1992, 0.5601, 0.6953], ["Ta", 0.4794, 0.3172, 0.8601], ["O", 0.9528, 0.544, 0.8554], ["O", 0.2355, 0.9537, 0.7412], ["O", 0.2759, 0.8419, 0.6885], ["O", 0.1125, 0.3843, 0.777], ["Y", 0.9971, 0.1545, 0.9374], ["O", 0.8235, 0.8498, 0.8411], ["O", 0.1773, 0.6834, 0.9133], ["O", 0.6507, 0.3912, 0.7458], ["O", 0.0868, 0.1071, 0.8662], ["O", 0.5719, 0.0646, 0.745], ["O", 0.4952, 0.7625, 0.8435], ["O", 0.1313, 0.0416, 0.6951], ["Ta", 0.1752, 0.6754, 0.6676], ["O", 0.664, 0.8319, 0.6417], ["Ta", 0.0641, 0.2081, 0.7588], ["Y", 0.8278, 0.8161, 0.9304], ["O", 0.4582, 0.832, 0.9113], ["O", 0.5407, 0.8989, 0.7026], ["O", 0.8205, 0.6476, 0.9592], ["Y", 0.1702, 0.9537, 0.8776], ["O", 0.2378, 0.2099, 0.771], ["O", 0.1043, 0.9232, 0.8059], ["Y", 0.155, 0.4859, 0.9364], ["O", 0.9916, 0.1105, 0.8], ["O", 0.6796, 0.1071, 0.8873], ["O", 0.8509, 0.1417, 0.6408], ["O", 0.9498, 0.2694, 0.845], ["O", 0.7115, 0.926, 0.7815], ["Y", 0.336, 0.4869, 0.6737], ["Y", 0.1513, 0.5503, 0.7445], ["Ta", 0.8441, 0.5156, 0.6647], ["O", 0.5883, 0.51, 0.8484], ["O", 0.9412, 0.4757, 0.7369], ["Ta", 0.6857, 0.7044, 0.6667], ["O", 0.2866, 0.8632, 0.8587], ["O", 0.1692, 0.8053, 0.638], ["O", 0.6781, 0.0201, 0.8315], ["O", 0.9983, 0.5016, 0.9609], ["O", 0.8124, 0.7054, 0.7488], ["O", 0.3247, 0.3365, 0.8407], ["Y", 0.7452, 0.9632, 0.7317], ["O", 0.9917, 0.9821, 0.96], ["Y", 0.2432, 0.0011, 0.6609], ["Y", 0.8816, 0.8561, 0.7942], ["Y", 0.0374, 0.492, 0.8193], ["O", 0.0477, 0.0095, 0.6412], ["Y", 0.3059, 0.6948, 0.8744], ["O", 0.4781, 0.6741, 0.789], ["O", 0.9648, 0.9974, 0.7465], ["O", 0.8701, 0.1759, 0.7541], ["O", 0.2297, 0.5246, 0.842], ["O", 0.8306, 0.6497, 0.8093], ["O", 0.8366, 0.3641, 0.7976], ["O", 0.1628, 0.8159, 0.9611], ["O", 0.3536, 0.123, 0.8474], ["Y", 0.8476, 0.0291, 0.8633], ["Y", 0.4346, 0.5533, 0.827], ["O", 0.0001, 0.6635, 0.6867], ["Y", 0.2915, 0.1725, 0.7264], ["Ta", 0.4166, 0.9414, 0.7225], ["Y", 0.6073, 0.5406, 0.7286], ["O", 0.0005, 0.5222, 0.6425], ["O", 0.7086, 0.5497, 0.6875], ["Y", 0.7623, 0.2742, 0.7288], ["O", 0.6545, 0.643, 0.9092], ["O", 0.1351, 0.2704, 0.7216], ["Y", 0.5075, 0.0393, 0.8544], ["O", 0.5208, 0.5316, 0.6441], ["O", 0.3089, 0.985, 0.9136], ["Y", 0.8317, 0.3366, 0.8782], ["O", 0.8161, 0.1174, 0.6987], ["O", 0.4479, 0.3138, 0.8982], ["O", 0.97, 0.7937, 0.8971], ["O", 0.4376, 0.933, 0.804], ["Y", 0.1556, 0.3367, 0.8701], ["O", 0.3289, 0.7802, 0.7466], ["O", 0.0881, 0.6403, 0.7829], ["Y", 0.8405, 0.5331, 0.7728], ["Y", 0.6126, 0.4334, 0.9319], ["Y", 0.187, 0.1366, 0.8168], ["Y", 0.4882, 0.6505, 0.9306], ["Y", 0.656, 0.0169, 0.6639], ["O", 0.4978, 0.039, 0.6421], ["Y", 0.6569, 0.023, 0.9305], ["O", 0.4905, 0.4984, 0.9602], ["O", 0.4209, 0.3714, 0.7021], ["O", 0.6571, 0.8323, 0.9573], ["Y", 0.8184, 0.6515, 0.8561], ["O", 0.3266, 0.6727, 0.96], ["O", 0.5446, 0.6548, 0.6946], ["Ta", 0.316, 0.8518, 0.9363], ["O", 0.3052, 0.5178, 0.9005], ["O", 0.7587, 0.3461, 0.6853], ["O", 0.6234, 0.294, 0.9611], ["O", 0.306, 0.6494, 0.6434], ["Ta", 0.5514, 0.8546, 0.8062], ["O", 0.6256, 0.2766, 0.8544], ["O", 0.363, 0.2034, 0.6407], ["Y", 0.531, 0.3035, 0.671], ["O", 0.8177, 0.8486, 0.6921], ["O", 0.8289, 0.1508, 0.9604], ["Y", 0.9685, 0.6328, 0.9296]]}, "definitions": "The barrier for holes is the channel's valence edge less the insulator's, and that for electrons is the insulator's conduction edge less the channel's. By our own rule, the glass's valence edge passes over one filled level for every 20 anions, which in oxides usually puts it 0.2 to 0.7 eV under the highest, and with nitrogen can put it further. Its conduction edge passes over up to as many empty levels that are spread over fewer than ten atoms.", "run_times": ["r²SCAN and HSE06 on the channel's crystal (4 atoms): 11 s on 16 vCPUs (Intel Xeon).", "melt, quench and vibrations of the glass with PET-MAD, 6 runs (97 atoms): 1,615 to 3,636 s each on 4 vCPUs (AMD EPYC).", "r²SCAN relaxation of the glass in the DFT code, 6 runs (97 atoms): 122 to 611 s each on 16 vCPUs (AMD EPYC, Intel Xeon).", "levels of the glass in the DFT code, once with HSE06 and twice with dielectric-dependent PBE0, 6 runs (97 atoms): 213 to 469 s each on 16 vCPUs (AMD EPYC, Intel Xeon).", "melt and quench of the insulator on the channel with PET-MAD, 10 runs (285 atoms): 750 to 3,340 s each on 16 vCPUs (AMD EPYC, Intel Xeon).", "r²SCAN relaxation of the stack in the DFT code, 10 runs (375 atoms): 489 to 903 s each on 16 vCPUs (AMD EPYC, Intel Xeon)."]}